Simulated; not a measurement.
{"formula": "La12Co6Ge", "space_group": "Im-3", "property": "relaxed structure and formation energy", "method": {"name": "r²SCAN", "program": "dft", "known_error": "On magnetic metals in our tests, it missed measured formation enthalpies by 0.08 eV per atom and volumes by 2% on average. Its competing phases and elements may have used any of our builds. Put on one zero, their energies agreed within 0.13 meV per atom in nine of ten, but about one magnetic run in fifty ended in another state."}, "notes": ["A learned potential took the relaxation's first steps, and DFT finished it. No distortion of lower symmetry was looked for, except any that an order of spins or orbitals brings, so the crystal may be unstable against one.", "The hull is built from a list of measured and predicted phases of these elements, in the same method. Most of those were relaxed by a learned potential and then loosely by DFT, which in a few left the potential's cell as it was.", "In our tests the cohesive energies of 22 transition metals missed by 0.4 eV per atom on average, and a compound carries its elements' errors in proportion.", "The states at the Fermi level are averaged over about 0.1 eV.", "The formation energy is relative to double hcp La, ferromagnetic fcc Co (lower in r²SCAN than its usual form) and diamond Ge.", "Our list of phases has no other structure of this formula, so none was compared.", "r²SCAN puts the magnetic metals Cr, Fe and Co too low in energy beside many of their compounds, so one that has been made can seem unstable, most of all where that element is among its competing phases. In our tests, the formation energies of CoSb, Co₂P, Zr₂Co, HfCo₂, FeGe, FeSi and Cr₃Si lay about 0.1 to 0.2 eV per atom above measured ones, but those of Pt's alloys with Cr or Fe (CrPt₃, FePt, FePt₃ and Fe₃Pt) lay about as far below.", "r²SCAN can give a metal moments that are too large, or that the real one lacks, and can choose the wrong order."], "caution": "Some of these results are doubtful; see the notes after them.", "values": {"formation_energy_eV_per_atom": -0.08, "energy_above_hull_meV_per_atom": 93, "cohesive_energy_eV_per_atom": 4.26, "band_gap_eV": 0.0, "states_at_fermi_level_per_eV_per_atom": 0.64, "unenhanced_sommerfeld_coefficient_mJ_per_K2_per_mol_of_atoms": 1.52, "density_g_per_cm3": 6.71, "volume_Å3_per_atom": 27.28, "magnetic_order": "ferrimagnetic", "kind_of_order_is_decided_in_this_method": false, "net_moment_μB_per_formula_unit": 0.6, "dimensions_of_bonding": 3, "is_polar": false, "nearest_neighbours_Å": {"Co–Co": 2.27, "La–Co": 2.79, "La–Ge": 3.66}, "neighbours": {"La": "3 Co (1 at 2.79 and 2 at 2.96 Å), 1 Ge at 3.66 Å and 10 La (4 at 3.69, 5 at 3.85 and 1 at 3.90 Å) [1 more Co at 3.71 Å]", "Co": "1 Co at 2.27 Å and 6 La (2 at 2.79 and 4 at 2.96 Å)", "Ge": "12 La at 3.66 Å [icosahedron]"}, "lowest_mixture_of_other_formulas": [{"formula": "LaCo", "space_group": "P6_3/mmc", "share_of_atoms": 0.503, "formation_energy_eV_per_atom": -0.07, "structure_is_from": "our own calculations"}, {"formula": "La4Co", "space_group": "I4_1/amd", "share_of_atoms": 0.322, "formation_energy_eV_per_atom": -0.05, "structure_is_from": "Alexandria"}, {"formula": "La7Ge3", "space_group": "P6_3mc", "share_of_atoms": 0.175, "formation_energy_eV_per_atom": -0.696, "structure_is_from": "Alexandria"}], "energy_above_that_mixture_meV_per_atom": 93}, "structure": {"cell": {"a": 10.121}, "sites": [["La", "24g", 0, 0.1901, 0.3073], ["Co", "12e", 0.1122, 0, 0.5], ["Ge", "2a", 0, 0, 0]], "relaxed_in": "r²SCAN", "before_relaxation": {"source": "a calculated one from the Alexandria database", "space_group": "Im-3", "cell": {"a": 10.072}, "sites": [["La", "24g", 0, 0.1871, 0.3089], ["Co", "12e", 0.1212, 0, 0.5], ["Ge", "2a", 0, 0, 0]]}}, "notes_on_the_results": {"notes": ["The relaxed crystal is itself among the listed phases, one from Alexandria.", "The magnetic order is undecided, since the lowest states are too close to rank with confidence.", "A non-collinear magnetic order, of which none was calculated, is likely to be lower."]}, "run_times": {"relaxation_and_ground_state": ["The learned potential PET-OMat, first guess at the structure, which DFT may not use (19 atoms): 33 s on 4 vCPUs (AMD EPYC).", "r²SCAN single point, 2 runs (19 atoms): 31 s (5×5×5 k-mesh, light settings) and 39 s (3×3×3 k-mesh, spin-polarised) on 4 vCPUs (Intel Xeon).", "r²SCAN single point, 12 runs (spin-polarised): from 12 s (19 atoms, 128 k-points, light settings) to 2.7 min (19 atoms, 5×5×5 k-mesh, light settings) on 16 vCPUs, summing to 10 min.", "r²SCAN relaxation (19 atoms, 5×5×5 k-mesh, spin-polarised, 4 steps): 17 s on 16 vCPUs (AMD EPYC).", "r²SCAN single point, 2 runs (19 atoms, 5×5×5 k-mesh, spin-polarised, light settings): 2.2 to 4.5 min each on 16 vCPUs (AMD EPYC).", "r²SCAN single point with band energies (19 atoms, 6×6×6 k-mesh, bands at 95 k-points, spin-polarised): 2.4 min on 16 vCPUs (Intel Xeon).", "Together these used 5.4 vCPU-hours."]}}